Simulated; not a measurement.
{"formula": "KV2O4(IO3)3", "space_group": "Ima2", "property": "each d shell's own U and V, and the gap and moments with them", "method": {"name": "linear response for U and V, starting from the crystal as relaxed in r²SCAN", "program": "dft", "settings": {"element": "V"}, "run_in": "PBEsol+U+V", "as_run": ["The DFT code calculated U and V by linear response in PBEsol, without spin and with no atom moved, and repeated that until they were self-consistent."], "by_quantity": ["band gap: PBEsol with its own U and V"], "in_general": "U, the repulsion within a d shell, and V, that with the ligands' p shells, come from their occupations' response to shifted levels, self-consistently in PBEsol, on the ground state's structure and magnetic order. A U belongs to its functional and orbitals, here the 2+ ions'. Gaps missed measured ones by 0.7 eV on average. A 3d oxide's valence top can be falsely O p, as in LiCoO₂. The DFT code calculates the states, their responses and each U and V. Our own scripts take means, gaps and orbitals' shares from its outputs, and the middle of any V that it gives only as a range.", "caveats": ["U and V are calculated, but the orbitals on which they act were chosen here partly for giving gaps nearer to some measured ones, perhaps including this crystal's."]}, "notes": ["The DFT code calculated U and V by linear response in PBEsol, without spin and with no atom moved, and repeated that until they were self-consistent."], "structure": {"cell": {"a": 13.806, "b": 10.267, "c": 8.093}, "sites": [["K", "4b", 0.25, 0.1064, 0.0047], ["V", "8c", 0.129, 0.017, 0.4594], ["I", "4b", 0.25, 0.7199, 0.2141], ["I", "8c", 0.0113, 0.2457, 0.2268], ["O", "4a", 0, 0, 0.5043], ["O", "4b", 0.25, 0.5191, 0.8795], ["O", "4b", 0.25, 0.6525, 0.4179], ["O", "8c", 0.0408, 0.1581, 0.9037], ["O", "8c", 0.1005, 0.11, 0.2551], ["O", "8c", 0.0973, 0.6597, 0.7982], ["O", "8c", 0.1496, 0.6175, 0.1309], ["O", "8c", 0.1531, 0.141, 0.5743]], "relaxed_in": "r²SCAN", "starting_structure": "a measured one from the Crystallography Open Database"}, "values": {"mean_U_by_linear_response_in_eV": 7.25, "mean_V_to_the_ligands_by_linear_response_in_eV": 1.51, "band_gap_by_PBEsol+U+V_in_eV": 2.66, "largest_moment_of_an_atom_by_PBEsol+U+V_in_μB": 0, "d_share_of_the_valence-band_top_by_PBEsol+U+V_in_%": 1}, "notes_on_the_results": {"notes": ["U: V 7.25 eV. V: V–O 1.57 eV at 1.61 Å and 1.19 eV at 2.28 Å, with 1.49 to 1.68 eV at lengths between.", "Raising the d levels of one V atom drives electrons out of its shell at 0.481 per eV with the potential held, and at 0.118 once the other electrons have responded. U is roughly the difference of those two rates' reciprocals.", "Occupations of the natural d orbitals, out of 1: V, 2.98 electrons, 0.39, 0.33, 0.30, 0.27, 0.20 of each spin.", "Band gap: U and V give 2.66 eV, the same U alone gives 2.35 eV, and plain PBEsol gives 1.64 eV.", "Within 0.3 eV of the k-mesh's band edges, the valence band is 83% O p and 5% I p, and the conduction band 62% V d, 19% I p and 14% O p. Here d is counted on the 2+ ions' orbitals."]}, "run_times": {"this_calculation": ["PBEsol+U+V self-consistent Hubbard parameters by DFPT with ground states and bands (38 atoms, 4 k-points, 4-point q-mesh): 23 min on 32 vCPUs (Intel Xeon)."]}}